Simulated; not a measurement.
{"formula": "InAsS4", "space_group": "I-4", "property": "point defect", "of": {"defect": "Mo on As's site"}, "method": {"name": "r²SCAN+rVV10 supercell at one k-point, searched from several starting structures in PBEsol, corrected for its size, and set against HSE06's band edges", "program": "VASP 6.6.1, with our DFT code for the band edges and the permittivity, and pydefect 0.10.1 for the correction"}, "notes": ["Charges from +1 to −1 were calculated, in a supercell of 48 atoms whose images lie 11.4 Å apart. There, at one mean-value k-point, away from Γ, VASP relaxed eleven defect structures with PBEsol, and then, with r²SCAN+rVV10, the best at each charge that the defect held. A relaxation stops, often at its first step in the second functional, once it is predicted to gain under 4 meV more in the first or 8 meV in the second, and that gain is counted. One that runs out of steps may have up to 50 meV left. The size correction (after Kumagai and Oba) uses a static permittivity of 8.3 to 10.5 by axis.", "Where Mo has a partly filled d or f shell, its levels are less sure, since r²SCAN misplaces such a shell.", "Each charge's spin was chosen at a k-point that splits degenerate levels, and in PBEsol unless another came close there, so a higher one may be the true one. Only the nearest neighbours are listed, so longer bonds may be left out. HSE06 often makes so wide a gap too narrow, by a few tenths of an eV or, in the widest, by over 2 eV, so levels may lie further from one edge or both than is given, and one just inside the true gap may be missed. The edges' error also passes into the formation energies of charged states, and of those with a shallow or localised carrier.", "The remaining notes are on the crystal's structure and ground state.", "The gap in r²SCAN+rVV10 is typically 20 to 30% too narrow, by our tests."], "caution": "Some of these results are doubtful; see the notes after them.", "structure": {"cell": {"a": 5.703, "c": 9.33}, "sites": [["In", "2a", 0, 0, 0], ["As", "2c", 0, 0.5, 0.25], ["S", "8g", 0.2063, 0.2518, 0.3744]], "relaxed_in": "r²SCAN+rVV10", "starting_structure": "a calculated one from the Alexandria database"}, "values": {"host_band_gap_eV": 2.94, "stable_charges": [1, 0, -1], "transition_levels": [{"charges": "+1/0", "above_valence_band_eV": 1.41, "below_conduction_band_eV": 1.52}, {"charges": "0/-1", "above_valence_band_eV": 2.44, "below_conduction_band_eV": 0.5}], "formation_energy_with_fermi_level_at_valence_band_top_eV": {"+1": 0.28, "0": 1.69, "-1": 4.13}, "formation_energy_with_fermi_level_in_mid_gap_eV": 1.69, "growth_for_these_energies": {"favours_the_defect": "most", "chemical_potentials_from_elements_at_0_K_eV": {"Mo": -2.97, "As": -0.43}, "in_equilibrium_with": ["the phases into which the crystal would decompose, in its place", "elemental S", "solid As₂S₃ from the Materials Project", "solid MoS₂ from the Materials Project"]}, "unpaired_electrons": {"+1": 0, "0": 1, "-1": 2}, "capture_of_a_carrier": {"charge_before": 1, "captures": "electron", "zero_phonon_line_eV": 1.52, "relaxation_energy_eV": 0.29, "mean_phonon_energy_meV": 32, "huang_rhys_factor": 9.1, "classical_barrier_to_nonradiative_capture_eV": 1.28, "emission_peak_if_radiative_eV": 1.23, "emission_width_at_300_K_eV": 0.31}}, "ground_state": {"method": "r²SCAN+rVV10", "program": "our DFT code", "energy_above_hull_meV_per_atom": 84, "magnetic_order": "none"}, "notes_on_the_results": {"notes": ["Aligned by the mean electrostatic potential, HSE06's valence-band top lies 0.43 eV below r²SCAN+rVV10's, and its conduction-band bottom 0.36 eV above r²SCAN+rVV10's, whose gap is 2.15 eV with the supercell's settings. Unless it is said below, a deep level stays put while those edges move, so its depth changes by that edge's shift.", "At a charge of +1, it has 4 S at 2.20 Å, where As had 4 S at 2.18 Å. At a charge of 0, with one unpaired electron and 80% of the atoms' spin on one Mo, it has 4 S at 2.23 Å, where As had 4 S at 2.18 Å. At a charge of −1, with two unpaired electrons and 86% of the atoms' spin on one Mo, it has 4 S at 2.28 Å, where As had 4 S at 2.18 Å.", "These energies put the crystal 84 meV per atom above its competing phases of other formulas, so it is taken as level with them, which narrows the chemical potentials' range or fixes them.", "At a charge of +1 the defect can capture an electron from the conduction-band bottom, which frees 1.52 eV. The atoms then move, by 2.5 amu^½ Å in mass-weighted distance, and give 0.29 eV to phonons, so the emission peaks at 1.23 eV. Of that relaxation, 0.12 eV is the correction for the cell's size, mostly for the ions' polarisation beyond it. The motion and its forces are only those within the cell. By the forces that set off that motion, the phonons' mean energy is 32 meV, and so the Huang–Rhys factor is 9.1. That makes the band 0.23 eV wide at half its height in the cold, and 0.31 eV at 300 K. The two states' parabolas cross 1.3 eV up, which is the classical barrier to capture without light. Any error in HSE06's gap passes into these energies. Stiff modes rule the phonons' mean energy, so the Huang–Rhys factor is a lower bound. In our tests in GaN, this method's emission peaks were 0.15 to 0.9 eV too low.", "No growth is in equilibrium with so unstable a crystal. Its own atoms' chemical potentials are on average 0.08 eV higher than those that are used, and one element's may be many times that, which would shift the formation energies, but not the levels."], "on_the_method": {"known_error": "Twenty donors' levels were 0.15 eV from measured ones on average, but the seven deeper than 0.1 eV were 0.4 off and the worst 1.4; formation energies were 0.5 eV off for Schottky and Frenkel pairs, nearly all in halides, and a like calculation of neutral oxygen vacancies was 0.8 eV off."}}, "run_times": {"this_property": ["Our DFT code, r²SCAN single point, 2 runs (6 atoms): 6 s (4×4×4 k-mesh) and 8 s (245 k-points) on 4 vCPUs.", "Our DFT code, r²SCAN single point with band energies, 2 runs (6 atoms, 4×4×4 k-mesh): 6 s (bands at 18 k-points) and 12 s (bands at 81 k-points) on 4 vCPUs (Intel Xeon 6975P-C).", "Our DFT code, HSE06 single point with band energies (6 atoms, 4×4×4 k-mesh, bands at 2 k-points): 19 s on 16 vCPUs (AMD EPYC).", "Our DFT code, r²SCAN single point with band energies (6 atoms, 5×5×5 k-mesh, bands at 4 k-points): 7 s on 4 vCPUs (AMD EPYC).", "Our DFT code, r²SCAN DFPT Γ-point phonons, permittivity and Born charges with their ground state (6 atoms, 5×5×5 k-mesh, further k-points of its own for the field's response): 26 s on 4 vCPUs (Intel Xeon 6975P-C).", "pydefect, finite-size charge corrections, 13 runs: 2 to 3 s each on 4 vCPUs (AMD EPYC), summing to 31 s.", "Its runs, timed or not, include those on the perfect crystal, and any on an element, but not those behind its hull of competing phases."]}}